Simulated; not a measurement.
{"formula": "K2Hg(CN)4", "space_group": "Fd-3m", "property": "relaxed structure and ground state", "method": {"name": "optB88-vdW", "program": "VASP 6.6.1", "in_general": "The crystal is relaxed with density functional theory in VASP, a plane-wave PAW code, using optB88-vdW, a nonlocal van der Waals functional, with spin. DFT starts from a learned potential's guess (PET-MAD or PET-OMat) where that lies near the starting structure, and from the starting structure too where the guess goes far. A few collinear magnetic orders are tried wherever a moment survives, and the relaxation keeps the starting symmetry unless such an order lowers it. All this is at 0 K, for perfectly ordered crystals, without zero-point energy, spin–orbit coupling or a Hubbard U. VASP gives the energies, forces and stresses, and our own optimiser moves the atoms and the cell, with the stress corrected for the finite cutoff."}, "structure": {"origin_choice": 2, "cell": {"a": 12.765}, "sites": [["K", "16c", 0, 0, 0], ["Hg", "8b", 0.375, 0.375, 0.375], ["C", "32e", 0.2756, 0.2756, 0.2756], ["N", "32e", 0.2227, 0.2227, 0.2227]], "relaxed_in": "optB88-vdW", "starting_structure": "a calculated one from the Materials Project", "before_relaxation": {"space_group": "Fd-3m", "origin_choice": 2, "cell": {"a": 13.026}, "sites": [["K", "16c", 0, 0, 0], ["Hg", "8b", 0.375, 0.375, 0.375], ["C", "32e", 0.2771, 0.2771, 0.2771], ["N", "32e", 0.2251, 0.2251, 0.2251]]}}, "values": {"volume_Å3_per_atom": 23.64, "density_g_per_cm3": 2.44, "formation_energy_eV_per_atom": -0.024, "band_gap_eV": 5.82, "least_direct_gap_eV": 5.9, "magnetic_order": "none"}, "notes_on_the_results": {"notes": ["Relaxed K₂Hg(CN)₄: space group Fd-3m, 22 atoms in the primitive cell, 23.64 Å³ per atom, 2.44 g/cm³", "Neighbours: K has 6 N at 2.89 Å [KN₆ octahedron, angles 75 to 105°]. Hg has 4 C at 2.20 Å [HgC₄ tetrahedron]. C has 1 N at 1.17 Å and 1 Hg at 2.20 Å (N–C–Hg 180°). N has 1 C at 1.17 Å and 3 K at 2.89 Å.", "Formation energy: −0.024 eV per atom, from bcc K (space group Im-3m), β-Hg (space group I4/mmm; optB88-vdW puts this form 26 meV per atom lower than α-Hg), graphite (space group P6_3/mmc) and N₂ molecules.", "Magnetism: no moments survive from a start with parallel spins.", "Band gap (optB88-vdW): 5.82 eV, indirect, from X to Γ. The least direct gap is 5.90 eV, at X."]}, "run_times": {"this_calculation": ["The learned potential PET-MAD, first guess at the structure, which DFT may not use (22 atoms): 12 s on 4 vCPUs (Intel Xeon).", "VASP, optB88-vdW single point, 2 runs (22 atoms): 72 s (2×2×2 k-mesh, spin-polarised, light settings) and 1.9 min (4×4×4 k-mesh) on 32 vCPUs (AMD EPYC).", "The learned potential PET-OMat, finite-difference Hessian to precondition DFT's relaxation (22 atoms): 8 s on 4 vCPUs (Intel Xeon).", "VASP, optB88-vdW relaxation (22 atoms, 2×2×2 k-mesh, 3 steps): 3.9 min on 32 vCPUs (AMD EPYC).", "VASP, optB88-vdW single point with band energies (22 atoms, 16 k-points, bands at 57 k-points): 3.7 min on 32 vCPUs (Intel Xeon).", "Together these used 5.7 vCPU-hours."]}}